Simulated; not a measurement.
{"series": "the reactions of one O vacancy (at O275, a vacancy of O) in a stack of Al-doped HfO₂/SiO₂ on Si(001), by the reagent", "what_changes": "the reagent", "about": "These values are gathered from the members' own records, and the series may have further members that aren't given here. A pair of members is compared in the methods that have both. The methods disagree on it if two put it in opposite orders, each by more than any stated margin, and it's otherwise too close to tell if one is within that margin. Signs are counted likewise. A percentage is null where the mean size is within the margin. Agreement between methods doesn't show that they're right.", "quantities": [{"quantity": "the barrier from the start, in eV", "methods_and_checks": [{"for": ["H that leaves"], "about": "Plane-wave PAW DFT, with waves that fade out about a cutoff of 510 eV and end at 561, the one k-point (¼, ¼, ¼) and 0.01 eV of Gaussian smearing. A learned potential proposed each route, and r²SCAN and HSE06 each relaxed its ends and its elastic band, unless a member's note says otherwise. The other hybrids are single points on HSE06's path, and the other functionals on r²SCAN's. Each member has its own lowest route, so the partner atoms can differ, as well as what the series changes. A route has a start and an end. Each is this route's own local minimum, with the reactants or the products side by side, and their lowest form can lie well under it. Against 10 measured activation energies of H₂'s reaction with dangling bonds and of the H's loss, with zero-point terms, HSE06 was 0.35 eV off on average (16% of their size). That missed our marks, but beat predicting no change between like cases. The others' mean misses were: HISS 0.36 eV (17%), r²SCAN 0.39 eV (18%). At the Si and Ge of a channel, its barriers counted from H₂ in the gas were on average 0.33 eV too low (21%), and its energies to free an H atom 0.48 eV too high (18%). Some of the measured barriers count from H₂ dissolved in the oxide, which could move that first error by 0.1 eV (6%) either way. Those are all in Si, SiGe, SiC or SiO₂, and no other material's, passivant's or step's energy was checked."}, {"for": ["H₂"], "about": "Plane-wave PAW DFT, with waves that fade out about a cutoff of 510 eV and end at 561, the one k-point (¼, ¼, ¼) and 0.01 eV of Gaussian smearing. A learned potential proposed each route, and r²SCAN and HSE06 each relaxed its ends and its elastic band, unless a member's note says otherwise. The other hybrids are single points on HSE06's path, and the other functionals on r²SCAN's. Each member has its own lowest route, so the partner atoms can differ, as well as what the series changes. A route has a start and an end. Each is this route's own local minimum, with the reactants or the products side by side, and their lowest form can lie well under it. A site alone was relaxed once from the clean stack's structure, with no search for lower forms. Against 10 measured activation energies of H₂'s reaction with dangling bonds and of the H's loss, with zero-point terms, HSE06 was 0.35 eV off on average (16% of their size). That missed our marks, but beat predicting no change between like cases. The others' mean misses were: HISS 0.36 eV (17%), r²SCAN 0.39 eV (18%). At the Si and Ge of a channel, its barriers counted from H₂ in the gas were on average 0.33 eV too low (21%), and its energies to free an H atom 0.48 eV too high (18%). Some of the measured barriers count from H₂ dissolved in the oxide, which could move that first error by 0.1 eV (6%) either way. Those are all in Si, SiGe, SiC or SiO₂, and no other material's, passivant's or step's energy was checked."}], "members": [{"member": "H that leaves", "note": "The step is H in the O vacancy → the vacancy + H on a nearby anion, in a cell of charge +1. In HSE06 and r²SCAN the program warned that an end may lie above its minimum, which would make the barrier from it too low. In HSE06 the path passes a well of at least 0.24 eV, so it is more than one step, and only one of its tops was climbed. In HSE06 the path dips at least 0.16 eV under its end on that side of the top, so the barrier from that dip is higher. In r²SCAN another route's end, with the products placed otherwise, lies 0.22 eV under this one's, so the barrier from there is that much higher. The two paths differ in whether Hf126–O246, O124–Hf218 and O190–Hf273 change, so some of the functionals' spread may come from that.", "HSE06": 2.09, "HISS": 2.26, "r²SCAN": 2.15}, {"member": "H₂", "note": "The step is the O vacancy + H₂ → 2 H on its cations. In r²SCAN an atom over 5 Å away moves by over 0.4 Å between the ends, so the energies may include a change in the stack itself. The two paths differ in whether O124–Al198, O137–Hf206 and O139–Hf173 change, so some of the functionals' spread may come from that.", "HSE06": 0.38, "HISS": 0.41, "r²SCAN": 0.34, "r²SCAN+rVV10": 0.36, "RPBE": 0.39}], "agreement": {"margin": 0.05, "all methods": {"on_each_member's_sign": {"agree": 2, "disagree": 0}, "on_each_pair's_order": {"agree": 1, "disagree": 0}}, "HISS against HSE06": {"on_each_member's_sign": {"agree": 2, "disagree": 0}, "on_each_pair's_order": {"agree": 1, "disagree": 0}, "mean_difference": 0.1, "mean_absolute_difference_as_percent_of_the_mean_size": 8.1, "mean_absolute_difference_in_changes_between_members_as_percent_of_their_mean_size": 8.2}, "r²SCAN against HSE06": {"on_each_member's_sign": {"agree": 2, "disagree": 0}, "on_each_pair's_order": {"agree": 1, "disagree": 0}, "mean_difference": 0.01, "mean_absolute_difference_as_percent_of_the_mean_size": 4.0, "mean_absolute_difference_in_changes_between_members_as_percent_of_their_mean_size": 5.8}}}, {"quantity": "the reverse barrier, in eV", "methods_and_checks": [{"for": ["H that leaves"], "about": "Plane-wave PAW DFT, with waves that fade out about a cutoff of 510 eV and end at 561, the one k-point (¼, ¼, ¼) and 0.01 eV of Gaussian smearing. A learned potential proposed each route, and r²SCAN and HSE06 each relaxed its ends and its elastic band, unless a member's note says otherwise. The other hybrids are single points on HSE06's path, and the other functionals on r²SCAN's. Each member has its own lowest route, so the partner atoms can differ, as well as what the series changes. A route has a start and an end. Each is this route's own local minimum, with the reactants or the products side by side, and their lowest form can lie well under it. Against 10 measured activation energies of H₂'s reaction with dangling bonds and of the H's loss, with zero-point terms, HSE06 was 0.35 eV off on average (16% of their size). That missed our marks, but beat predicting no change between like cases. The others' mean misses were: HISS 0.36 eV (17%), r²SCAN 0.39 eV (18%). At the Si and Ge of a channel, its barriers counted from H₂ in the gas were on average 0.33 eV too low (21%), and its energies to free an H atom 0.48 eV too high (18%). Some of the measured barriers count from H₂ dissolved in the oxide, which could move that first error by 0.1 eV (6%) either way. Those are all in Si, SiGe, SiC or SiO₂, and no other material's, passivant's or step's energy was checked."}, {"for": ["H₂"], "about": "Plane-wave PAW DFT, with waves that fade out about a cutoff of 510 eV and end at 561, the one k-point (¼, ¼, ¼) and 0.01 eV of Gaussian smearing. A learned potential proposed each route, and r²SCAN and HSE06 each relaxed its ends and its elastic band, unless a member's note says otherwise. The other hybrids are single points on HSE06's path, and the other functionals on r²SCAN's. Each member has its own lowest route, so the partner atoms can differ, as well as what the series changes. A route has a start and an end. Each is this route's own local minimum, with the reactants or the products side by side, and their lowest form can lie well under it. A site alone was relaxed once from the clean stack's structure, with no search for lower forms. Against 10 measured activation energies of H₂'s reaction with dangling bonds and of the H's loss, with zero-point terms, HSE06 was 0.35 eV off on average (16% of their size). That missed our marks, but beat predicting no change between like cases. The others' mean misses were: HISS 0.36 eV (17%), r²SCAN 0.39 eV (18%). At the Si and Ge of a channel, its barriers counted from H₂ in the gas were on average 0.33 eV too low (21%), and its energies to free an H atom 0.48 eV too high (18%). Some of the measured barriers count from H₂ dissolved in the oxide, which could move that first error by 0.1 eV (6%) either way. Those are all in Si, SiGe, SiC or SiO₂, and no other material's, passivant's or step's energy was checked."}], "members": [{"member": "H that leaves", "note": "The step is H in the O vacancy → the vacancy + H on a nearby anion, in a cell of charge +1. In HSE06 and r²SCAN the program warned that an end may lie above its minimum, which would make the barrier from it too low. In HSE06 the path passes a well of at least 0.24 eV, so it is more than one step, and only one of its tops was climbed. In HSE06 the path dips at least 0.16 eV under its end on that side of the top, so the barrier from that dip is higher. In r²SCAN another route's end, with the products placed otherwise, lies 0.22 eV under this one's, so the barrier from there is that much higher. The two paths differ in whether Hf126–O246, O124–Hf218 and O190–Hf273 change, so some of the functionals' spread may come from that.", "HSE06": 0.46, "HISS": 0.47, "r²SCAN": 0.44}, {"member": "H₂", "note": "The step is the O vacancy + H₂ → 2 H on its cations. In r²SCAN an atom over 5 Å away moves by over 0.4 Å between the ends, so the energies may include a change in the stack itself. The two paths differ in whether O124–Al198, O137–Hf206 and O139–Hf173 change, so some of the functionals' spread may come from that.", "HSE06": 0.34, "HISS": 0.49, "r²SCAN": 0.35, "r²SCAN+rVV10": 0.32, "RPBE": 0.25}], "agreement": {"margin": 0.05, "all methods": {"on_each_member's_sign": {"agree": 2, "disagree": 0}, "on_each_pair's_order": {"agree": 0, "disagree": 0, "too_close_to_tell": 1}}, "HISS against HSE06": {"on_each_member's_sign": {"agree": 2, "disagree": 0}, "on_each_pair's_order": {"agree": 0, "disagree": 0, "too_close_to_tell": 1}, "mean_difference": 0.08, "mean_absolute_difference_as_percent_of_the_mean_size": 20.0, "mean_absolute_difference_in_changes_between_members_as_percent_of_their_mean_size": 116.7}, "r²SCAN against HSE06": {"on_each_member's_sign": {"agree": 2, "disagree": 0}, "on_each_pair's_order": {"agree": 1, "disagree": 0}, "mean_difference": -0.005, "mean_absolute_difference_as_percent_of_the_mean_size": 3.7, "mean_absolute_difference_in_changes_between_members_as_percent_of_their_mean_size": 25.0}}}, {"quantity": "the reaction energy, in eV", "methods_and_checks": [{"for": ["H that leaves"], "about": "Plane-wave PAW DFT, with waves that fade out about a cutoff of 510 eV and end at 561, the one k-point (¼, ¼, ¼) and 0.01 eV of Gaussian smearing. A learned potential proposed each route, and r²SCAN and HSE06 each relaxed its ends and its elastic band, unless a member's note says otherwise. The other hybrids are single points on HSE06's path, and the other functionals on r²SCAN's. Each member has its own lowest route, so the partner atoms can differ, as well as what the series changes. A route has a start and an end. Each is this route's own local minimum, with the reactants or the products side by side, and their lowest form can lie well under it. Against 10 measured activation energies of H₂'s reaction with dangling bonds and of the H's loss, with zero-point terms, HSE06 was 0.35 eV off on average (16% of their size). That missed our marks, but beat predicting no change between like cases. The others' mean misses were: HISS 0.36 eV (17%), r²SCAN 0.39 eV (18%). At the Si and Ge of a channel, its barriers counted from H₂ in the gas were on average 0.33 eV too low (21%), and its energies to free an H atom 0.48 eV too high (18%). Some of the measured barriers count from H₂ dissolved in the oxide, which could move that first error by 0.1 eV (6%) either way. Those are all in Si, SiGe, SiC or SiO₂, and no other material's, passivant's or step's energy was checked."}, {"for": ["H₂"], "about": "Plane-wave PAW DFT, with waves that fade out about a cutoff of 510 eV and end at 561, the one k-point (¼, ¼, ¼) and 0.01 eV of Gaussian smearing. A learned potential proposed each route, and r²SCAN and HSE06 each relaxed its ends and its elastic band, unless a member's note says otherwise. The other hybrids are single points on HSE06's path, and the other functionals on r²SCAN's. Each member has its own lowest route, so the partner atoms can differ, as well as what the series changes. A route has a start and an end. Each is this route's own local minimum, with the reactants or the products side by side, and their lowest form can lie well under it. A site alone was relaxed once from the clean stack's structure, with no search for lower forms. Against 10 measured activation energies of H₂'s reaction with dangling bonds and of the H's loss, with zero-point terms, HSE06 was 0.35 eV off on average (16% of their size). That missed our marks, but beat predicting no change between like cases. The others' mean misses were: HISS 0.36 eV (17%), r²SCAN 0.39 eV (18%). At the Si and Ge of a channel, its barriers counted from H₂ in the gas were on average 0.33 eV too low (21%), and its energies to free an H atom 0.48 eV too high (18%). Some of the measured barriers count from H₂ dissolved in the oxide, which could move that first error by 0.1 eV (6%) either way. Those are all in Si, SiGe, SiC or SiO₂, and no other material's, passivant's or step's energy was checked."}], "members": [{"member": "H that leaves", "note": "The step is H in the O vacancy → the vacancy + H on a nearby anion, in a cell of charge +1. In HSE06 and r²SCAN the program warned that an end may lie above its minimum, which would make the barrier from it too low. In HSE06 the path passes a well of at least 0.24 eV, so it is more than one step, and only one of its tops was climbed. In HSE06 the path dips at least 0.16 eV under its end on that side of the top, so the barrier from that dip is higher. In r²SCAN another route's end, with the products placed otherwise, lies 0.22 eV under this one's, so the barrier from there is that much higher. The two paths differ in whether Hf126–O246, O124–Hf218 and O190–Hf273 change, so some of the functionals' spread may come from that.", "HSE06": 1.63, "HISS": 1.79, "r²SCAN": 1.71}, {"member": "H₂", "note": "The step is the O vacancy + H₂ → 2 H on its cations. In r²SCAN an atom over 5 Å away moves by over 0.4 Å between the ends, so the energies may include a change in the stack itself. The two paths differ in whether O124–Al198, O137–Hf206 and O139–Hf173 change, so some of the functionals' spread may come from that.", "HSE06": 0.04, "HISS": -0.08, "r²SCAN": -0.01, "r²SCAN+rVV10": 0.04, "RPBE": 0.14}], "agreement": {"margin": 0.05, "all methods": {"on_each_member's_sign": {"agree": 1, "disagree": 1}, "on_each_pair's_order": {"agree": 1, "disagree": 0}}, "HISS against HSE06": {"on_each_member's_sign": {"agree": 1, "disagree": 0, "too_close_to_tell": 1}, "on_each_pair's_order": {"agree": 1, "disagree": 0}, "mean_difference": 0.02, "mean_absolute_difference_as_percent_of_the_mean_size": 16.8, "mean_absolute_difference_in_changes_between_members_as_percent_of_their_mean_size": 17.6}, "r²SCAN against HSE06": {"on_each_member's_sign": {"agree": 1, "disagree": 0, "too_close_to_tell": 1}, "on_each_pair's_order": {"agree": 1, "disagree": 0}, "mean_difference": 0.015, "mean_absolute_difference_as_percent_of_the_mean_size": 7.8, "mean_absolute_difference_in_changes_between_members_as_percent_of_their_mean_size": 8.2}}}]}